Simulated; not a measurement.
{"formula": "Na4U3RuN8", "space_group": "R-3m", "property": "effective masses", "method": {"name": "r²SCAN without spin–orbit coupling or phonons, as the bare bands' conductivity masses, averaged over each edge's carriers at 300 K", "program": "The DFT code and BoltzTraP2 26.3.1", "known_error": "We have no test on f bands, whose masses depend strongly on the functional."}, "notes": ["A carrier's mass is the harmonic mean over directions.", "The distance to the next band is the least at one k-point, among the states within 0.1 eV of the edge.", "A density-of-states mass gives the effective density of states at 300 K, and can lie under the conductivity mass where a band isn't parabolic.", "The calculated cell is nearly 4 copies of a smaller one. That folds the bands, so the next band can be the same one, brought from another wavevector.", "In reality an actinide's 5f bands are much changed by spin–orbit coupling and by correlation, which are left out, so the figures for any edge that is made of them are only a rough guide.", "The remaining notes are on the crystal's structure and ground state.", "In our tests against measurement, r²SCAN bound U₂N₃ too strongly, by 0.12 to 0.15 eV per atom, though it had UN's formation energy right.", "The ground state's two gaps alone don't show whether spin–orbit coupling has inverted the bands."], "caution": "Some of these results are doubtful; see the notes after them.", "structure": {"cell": {"a": 6.734, "c": 16.805}, "sites": [["Na", "3a", 0, 0, 0], ["Na", "9e", 0.5, 0, 0], ["U", "9d", 0.5, 0, 0.5], ["Ru", "3b", 0, 0, 0.5], ["N", "6c", 0, 0, 0.2304], ["N", "18h", 0.1597, 0.8403, 0.1038]], "relaxed_in": "r²SCAN", "starting_structure": "a calculated one from the Alexandria database"}, "values": {"electron_mass_mₑ": 2.4, "electron_masses_by_direction_mₑ": {"in the ab plane": 1.8, "along c": 6.7}, "electron_density_of_states_mass_mₑ": 2.1, "effective_density_of_conduction_states_at_300_K_per_cm3": 7.7e+19, "distance_to_the_next_conduction_band_eV": 0.27, "hole_mass_mₑ": 1.4, "hole_masses_by_direction_mₑ": {"in the ab plane": 1.2, "along c": 2.2}, "hole_density_of_states_mass_mₑ": 1.2, "effective_density_of_valence_states_at_300_K_per_cm3": 3.5e+19, "distance_to_the_next_valence_band_eV": 0.16}, "ground_state": {"method": "r²SCAN", "program": "dft", "energy_above_hull_meV_per_atom": 49, "magnetic_order": "none"}, "notes_on_the_results": {"notes": ["The gap of these bands, 0.21 eV, is well under HSE06's with spin–orbit coupling, 1.15, so their edges may be other states than the real ones, or have other shapes.", "The remaining notes are on the crystal's structure and ground state.", "In r²SCAN, a gap as narrow as this crystal's is often half the real one, or less."]}, "run_times": {"this_property": ["r²SCAN single point with band energies, 2 runs (16 atoms, 5×5×5 k-mesh): 15 s (bands at 32 k-points) and 18 s (bands at 36 k-points) on 4 vCPUs (Intel Xeon).", "r²SCAN single point with band energies, 3 runs (16 atoms, 5×5×5 k-mesh): from 15 s (bands at 102 k-points) to 23 s (bands at 320 k-points) on 16 vCPUs (Intel Xeon), summing to 53 s.", "BoltzTraP2, band interpolation and Boltzmann transport (16 atoms, 6 bands, 146 irreducible k-points): 8 s on 4 vCPUs (AMD EPYC).", "Together these used 17 vCPU-minutes."]}}